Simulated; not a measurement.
{"formula": "NiPt9Sn2", "space_group": "P4/mmm", "property": "a calculation that gave no result", "of": {"calculation": "small strains"}, "method": {"name": "small strains, for the crystal as relaxed in r²SCAN", "program": "The DFT code for the ground state"}, "notes": ["The remaining notes are on the crystal's structure and ground state.", "r²SCAN can give a metal moments that are too large, or that the real one lacks, and can choose the wrong order."], "caution": "The crystal's structure or ground state is in some doubt; see the notes after the results.", "structure": {"cell": {"a": 3.98, "c": 11.904}, "sites": [["Ni", "1a", 0, 0, 0], ["Pt", "1c", 0.5, 0.5, 0], ["Pt", "2e", 0, 0.5, 0.5], ["Pt", "2h", 0.5, 0.5, 0.3301], ["Pt", "4i", 0, 0.5, 0.1565], ["Sn", "2g", 0, 0, 0.3258]], "relaxed_in": "r²SCAN", "starting_structure": "a calculated one from the Alexandria database"}, "ground_state": {"method": "r²SCAN", "program": "dft", "energy_above_hull_meV_per_atom": 31, "magnetic_order": "ferromagnetic", "kind_of_order_is_decided_in_this_method": false}, "notes_on_the_results": {"notes": ["A strained cell's electrons did not reach self-consistency.", "The remaining notes are on the crystal's structure and ground state.", "The magnetic order is undecided, since an order that lay near or below parallel spins in rougher runs has no final run on this structure.", "A distortion to a lower symmetry strains the crystal by up to 0.6% and shifts atoms by up to 0.04 Å, which is averaged out in the structure that is given."]}, "run_times": {"this_calculation": ["r²SCAN relaxation in a fixed cell for the elastic constants, 6 runs (24 atoms, 637 k-points, spin-polarised): from 5.8 min (5 steps) to 11 min (6 steps) on 16 vCPUs (Intel Xeon), summing to 46 min.", "r²SCAN relaxation in a fixed cell for the elastic constants, 3 runs (24 atoms, 637 k-points, spin-polarised): from 36 min (5 steps) to 87 min (6 steps) on 16 vCPUs (Intel Xeon), summing to 3.3 h.", "r²SCAN relaxation in a fixed cell for the elastic constants, with its SCF unconverged, 7 runs (24 atoms, 637 k-points, spin-polarised): 46 min to 2.1 h each on 16 vCPUs (Intel Xeon), summing to 9.0 h.", "Together these used 209 vCPU-hours."]}}